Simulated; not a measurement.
{"material": "amorphous Hf₀.₉Mg₀.₁O₁.₉ on 4H-SiC", "family": "amorphous insulators on GaN and silicon carbide", "design": {"channel": "4H-SiC", "host": "Hf", "guest": "Mg", "share": 0.1, "nitrogen": 0}, "what": "one periodic stack of amorphous Hf₀.₉Mg₀.₁O₁.₉ and 4H-SiC(0001), with two interfaces", "formula": "Hf29Mg3C120H24O73Si120", "method": "Quenched from the melt with the learned potential PET-MAD, and partly relaxed in r²SCAN with the channel's inner planes held. The barriers use this stack's line-up, HSE06 edges for the channel, and dielectric-dependent PBE0 edges for the vibrating glass. The channel is two mirrored halves, whose backs are capped with hydrogen and face each other across a gap.", "check_against_measurements": {"summary": "Barriers for holes were compared with 18 photoemission values from three groups, mostly of simple oxides on GaN. A change of insulator within one group's values was 0.63 eV off, against 1.03 eV for predicting no change, but among the metal oxides alone it was hardly better than predicting no change. Barriers for electrons failed the same check (1.6 eV off, no better than no change), and oxynitrides, the interface's own dipole and the other properties are unchecked.", "properties": {"barrier for holes": {"bar": "missed, with an error in a change of 0.63 eV, where 0.5 was allowed and predicting no change gives 1.03", "least_change_taken_as_resolved": "0.65 eV"}}, "failed": {"barrier for electrons": "an error in a change of 1.63 eV, against a bar of 0.50 and 1.60 for predicting no change"}}, "known_limit": "Against 12 measured cases on GaN and SiC, ten of this method's conduction edges were within about 0.8 eV, as often high as low. MgO's was about 3 eV too low, and that of an oxide of Al and Ti 1.5 eV too high. So a change in the barrier for electrons between insulators was no better than predicting none.", "caveats": ["By our own rule, a cell is partly crystallised if its cations' strongest Bragg peak is over half a perfect crystal's. Glassy ones have 0.15 to 0.4 of it, and some lie between.", "The hybrid's gaps of these glasses can miss those of real films by about 2 eV either way. Silica's is 9.9 eV against a measured 8.9 (Afanas'ev and Stesmans, 2000), and MgO's barriers on GaN are 2.3 eV for holes and 0.1 for electrons, against a measured 1.2 and 2.8 (Supardan and colleagues, 2019)."], "against_photoemission": "This very pair wasn't compared. In the check's HfO₂ on 4H-SiC, the insulator's conduction edge over the channel's valence edge is 0.23 eV above one group's measured value, and the barrier for holes is 0.57 eV above one group's measured value. This design may miss by another amount.", "quench_ps": 13.8, "partly_crystallised": false, "strongest_bragg_peak_of_the_cations": 0.338, "barriers_ev": {"electrons": 1.091, "holes": 1.764}, "r2scan_gap_at_one_k_point_ev": 1.813, "largest_force_left_ev_angstrom": 0.043, "structure_from_learned_potential": {"lattice_angstrom": [[9.228, 5.328, 0.0], [-9.228, 5.328, 0.0], [0.0, 0.0, 43.683]], "sites_fractional": [["Si", 0.9969, 0.5025, 0.6282], ["Si", 0.1608, 0.8343, 0.6274], ["Si", 0.9942, 0.0018, 0.6274], ["Si", 0.1671, 0.3375, 0.6282], ["Si", 0.3269, 0.6648, 0.6267], ["Si", 0.3292, 0.1682, 0.628], ["Si", 0.4967, 0.5004, 0.6278], ["Si", 0.659, 0.8358, 0.6256], ["Si", 0.4927, 0.9966, 0.6281], ["Si", 0.6642, 0.3313, 0.6291], ["Si", 0.8264, 0.6696, 0.6262], ["Si", 0.832, 0.1699, 0.6285], ["C", 0.1612, 0.6681, 0.6131], ["C", 0.3281, 0.0009, 0.6137], ["C", 0.1626, 0.1683, 0.6136], ["C", 0.3313, 0.5001, 0.6127], ["C", 0.4925, 0.8322, 0.6123], ["C", 0.4983, 0.3331, 0.6139], ["C", 0.6611, 0.6678, 0.6126], ["C", 0.83, 0.0029, 0.6129], ["C", 0.663, 0.1648, 0.614], ["C", 0.8299, 0.5016, 0.614], ["C", 0.9954, 0.8355, 0.6129], ["C", 0.9994, 0.337, 0.614], ["Si", 0.1655, 0.6668, 0.5698], ["Si", 0.3325, 0.0003, 0.5701], ["Si", 0.166, 0.167, 0.57], ["Si", 0.3329, 0.4997, 0.5697], ["Si", 0.4985, 0.8331, 0.5695], ["Si", 0.4998, 0.333, 0.5703], ["Si", 0.6654, 0.6664, 0.5695], ["Si", 0.8331, 0.001, 0.5697], ["Si", 0.6659, 0.1662, 0.5703], ["Si", 0.8328, 0.5, 0.5701], ["Si", 0.9994, 0.8339, 0.5696], ["Si", 0.0001, 0.3342, 0.5702], ["C", 0.1667, 0.5, 0.5554], ["C", 0.3333, 0.8333, 0.5554], ["C", 0.1667, 1.0, 0.5554], ["C", 0.3333, 0.3333, 0.5554], ["C", 0.5, 0.6667, 0.5554], ["C", 0.5, 0.1667, 0.5554], ["C", 0.6667, 0.5, 0.5554], ["C", 0.8333, 0.8333, 0.5554], ["C", 0.6667, 1.0, 0.5554], ["C", 0.8333, 0.3333, 0.5554], ["C", 0.0, 0.6667, 0.5554], ["C", 0.0, 0.1667, 0.5554], ["Si", 0.1667, 0.5, 0.5121], ["Si", 0.3333, 0.8333, 0.5121], ["Si", 0.1667, 1.0, 0.5121], ["Si", 0.3333, 0.3333, 0.5121], ["Si", 0.5, 0.6667, 0.5121], ["Si", 0.5, 0.1667, 0.5121], ["Si", 0.6667, 0.5, 0.5121], ["Si", 0.8333, 0.8333, 0.5121], ["Si", 0.6667, 1.0, 0.5121], ["Si", 0.8333, 0.3333, 0.5121], ["Si", 0.0, 0.6667, 0.5121], ["Si", 0.0, 0.1667, 0.5121], ["C", 0.1667, 0.6667, 0.4976], ["C", 0.3333, 0.0, 0.4976], ["C", 0.1667, 0.1667, 0.4976], ["C", 0.3333, 0.5, 0.4976], ["C", 0.5, 0.8333, 0.4976], ["C", 0.5, 0.3333, 0.4976], ["C", 0.6667, 0.6667, 0.4976], ["C", 0.8333, 0.0, 0.4976], ["C", 0.6667, 0.1667, 0.4976], ["C", 0.8333, 0.5, 0.4976], ["C", 0.0, 0.8333, 0.4976], ["C", 0.0, 0.3333, 0.4976], ["Si", 0.1667, 0.6667, 0.4544], ["Si", 0.3333, 0.0, 0.4544], ["Si", 0.1667, 0.1667, 0.4544], ["Si", 0.3333, 0.5, 0.4544], ["Si", 0.5, 0.8333, 0.4544], ["Si", 0.5, 0.3333, 0.4544], ["Si", 0.6667, 0.6667, 0.4544], ["Si", 0.8333, 0.0, 0.4544], ["Si", 0.6667, 0.1667, 0.4544], ["Si", 0.8333, 0.5, 0.4544], ["Si", 0.0, 0.8333, 0.4544], ["Si", 0.0, 0.3333, 0.4544], ["C", 1.0, 0.5, 0.4401], ["C", 0.1667, 0.8333, 0.4401], ["C", 0.0, 0.0, 0.4401], ["C", 0.1667, 0.3333, 0.4401], ["C", 0.3333, 0.6667, 0.4401], ["C", 0.3333, 0.1667, 0.4401], ["C", 0.5, 0.5, 0.4401], ["C", 0.6667, 0.8333, 0.4401], ["C", 0.5, 1.0, 0.4401], ["C", 0.6667, 0.3333, 0.4401], ["C", 0.8333, 0.6667, 0.4401], ["C", 0.8333, 0.1667, 0.4401], ["Si", 1.0, 0.5, 0.3968], ["Si", 0.1667, 0.8333, 0.3968], ["Si", 0.0, 0.0, 0.3968], ["Si", 0.1667, 0.3333, 0.3968], ["Si", 0.3333, 0.6667, 0.3968], ["Si", 0.3333, 0.1667, 0.3968], ["Si", 0.5, 0.5, 0.3968], ["Si", 0.6667, 0.8333, 0.3968], ["Si", 0.5, 1.0, 0.3968], ["Si", 0.6667, 0.3333, 0.3968], ["Si", 0.8333, 0.6667, 0.3968], ["Si", 0.8333, 0.1667, 0.3968], ["C", 0.1667, 0.6667, 0.3823], ["C", 0.3333, 0.0, 0.3823], ["C", 0.1667, 0.1667, 0.3823], ["C", 0.3333, 0.5, 0.3823], ["C", 0.5, 0.8333, 0.3823], ["C", 0.5, 0.3333, 0.3823], ["C", 0.6667, 0.6667, 0.3823], ["C", 0.8333, 0.0, 0.3823], ["C", 0.6667, 0.1667, 0.3823], ["C", 0.8333, 0.5, 0.3823], ["C", 0.0, 0.8333, 0.3823], ["C", 0.0, 0.3333, 0.3823], ["H", 0.1667, 0.6667, 0.3578], ["H", 0.3333, 0.0, 0.3578], ["H", 0.1667, 0.1667, 0.3578], ["H", 0.3333, 0.5, 0.3578], ["H", 0.5, 0.8333, 0.3578], ["H", 0.5, 0.3333, 0.3578], ["H", 0.6667, 0.6667, 0.3578], ["H", 0.8333, 0.0, 0.3578], ["H", 0.6667, 0.1667, 0.3578], ["H", 0.8333, 0.5, 0.3578], ["H", 0.0, 0.8333, 0.3578], ["H", 0.0, 0.3333, 0.3578], ["Si", 0.995, 0.5012, 0.9976], ["Si", 0.1673, 0.8343, 0.0077], ["Si", 0.0035, 0.0043, 0.9994], ["Si", 0.1679, 0.3335, 0.9991], ["Si", 0.3346, 0.665, 0.999], ["Si", 0.3368, 0.1703, 0.9984], ["Si", 0.5005, 0.4995, 0.0007], ["Si", 0.6652, 0.8324, 0.9999], ["Si", 0.5044, 0.0025, 0.9988], ["Si", 0.6685, 0.3358, 0.0008], ["Si", 0.8289, 0.6661, 0.0022], ["Si", 0.836, 0.1668, 0.9982], ["C", 0.1664, 0.6653, 0.0128], ["C", 0.3358, 0.0016, 0.0134], ["C", 0.1702, 0.1682, 0.0142], ["C", 0.3331, 0.5001, 0.0144], ["C", 0.499, 0.8341, 0.0137], ["C", 0.5009, 0.3336, 0.0146], ["C", 0.6647, 0.668, 0.0154], ["C", 0.8332, 0.9994, 0.0137], ["C", 0.6692, 0.1678, 0.0138], ["C", 0.8337, 0.5014, 0.0152], ["C", 0.0, 0.8345, 0.0143], ["C", 1.0, 0.3361, 0.0127], ["Si", 0.1665, 0.6653, 0.0578], ["Si", 0.3345, 0.0011, 0.058], ["Si", 0.1676, 0.1677, 0.0573], ["Si", 0.3334, 0.4998, 0.0574], ["Si", 0.5002, 0.8335, 0.0573], ["Si", 0.4998, 0.3336, 0.0576], ["Si", 0.6657, 0.6668, 0.0581], ["Si", 0.8332, 0.0004, 0.0572], ["Si", 0.6677, 0.1668, 0.0572], ["Si", 0.833, 0.4994, 0.0579], ["Si", 0.9998, 0.834, 0.0585], ["Si", 0.9993, 0.3335, 0.0567], ["C", 0.1667, 0.5, 0.0719], ["C", 0.3333, 0.8333, 0.0719], ["C", 0.1667, 1.0, 0.0719], ["C", 0.3333, 0.3333, 0.0719], ["C", 0.5, 0.6667, 0.0719], ["C", 0.5, 0.1667, 0.0719], ["C", 0.6667, 0.5, 0.0719], ["C", 0.8333, 0.8333, 0.0719], ["C", 0.6667, 1.0, 0.0719], ["C", 0.8333, 0.3333, 0.0719], ["C", 0.0, 0.6667, 0.0719], ["C", 0.0, 0.1667, 0.0719], ["Si", 0.1667, 0.5, 0.1153], ["Si", 0.3333, 0.8333, 0.1153], ["Si", 0.1667, 1.0, 0.1153], ["Si", 0.3333, 0.3333, 0.1153], ["Si", 0.5, 0.6667, 0.1153], ["Si", 0.5, 0.1667, 0.1153], ["Si", 0.6667, 0.5, 0.1153], ["Si", 0.8333, 0.8333, 0.1153], ["Si", 0.6667, 1.0, 0.1153], ["Si", 0.8333, 0.3333, 0.1153], ["Si", 0.0, 0.6667, 0.1153], ["Si", 0.0, 0.1667, 0.1153], ["C", 0.1667, 0.6667, 0.1297], ["C", 0.3333, 0.0, 0.1297], ["C", 0.1667, 0.1667, 0.1297], ["C", 0.3333, 0.5, 0.1297], ["C", 0.5, 0.8333, 0.1297], ["C", 0.5, 0.3333, 0.1297], ["C", 0.6667, 0.6667, 0.1297], ["C", 0.8333, 0.0, 0.1297], ["C", 0.6667, 0.1667, 0.1297], ["C", 0.8333, 0.5, 0.1297], ["C", 0.0, 0.8333, 0.1297], ["C", 0.0, 0.3333, 0.1297], ["Si", 0.1667, 0.6667, 0.1729], ["Si", 0.3333, 0.0, 0.1729], ["Si", 0.1667, 0.1667, 0.1729], ["Si", 0.3333, 0.5, 0.1729], ["Si", 0.5, 0.8333, 0.1729], ["Si", 0.5, 0.3333, 0.1729], ["Si", 0.6667, 0.6667, 0.1729], ["Si", 0.8333, 0.0, 0.1729], ["Si", 0.6667, 0.1667, 0.1729], ["Si", 0.8333, 0.5, 0.1729], ["Si", 0.0, 0.8333, 0.1729], ["Si", 0.0, 0.3333, 0.1729], ["C", 1.0, 0.5, 0.1872], ["C", 0.1667, 0.8333, 0.1872], ["C", 0.0, 0.0, 0.1872], ["C", 0.1667, 0.3333, 0.1872], ["C", 0.3333, 0.6667, 0.1872], ["C", 0.3333, 0.1667, 0.1872], ["C", 0.5, 0.5, 0.1872], ["C", 0.6667, 0.8333, 0.1872], ["C", 0.5, 1.0, 0.1872], ["C", 0.6667, 0.3333, 0.1872], ["C", 0.8333, 0.6667, 0.1872], ["C", 0.8333, 0.1667, 0.1872], ["Si", 1.0, 0.5, 0.2306], ["Si", 0.1667, 0.8333, 0.2306], ["Si", 0.0, 0.0, 0.2306], ["Si", 0.1667, 0.3333, 0.2306], ["Si", 0.3333, 0.6667, 0.2306], ["Si", 0.3333, 0.1667, 0.2306], ["Si", 0.5, 0.5, 0.2306], ["Si", 0.6667, 0.8333, 0.2306], ["Si", 0.5, 1.0, 0.2306], ["Si", 0.6667, 0.3333, 0.2306], ["Si", 0.8333, 0.6667, 0.2306], ["Si", 0.8333, 0.1667, 0.2306], ["C", 0.1667, 0.6667, 0.245], ["C", 0.3333, 0.0, 0.245], ["C", 0.1667, 0.1667, 0.245], ["C", 0.3333, 0.5, 0.245], ["C", 0.5, 0.8333, 0.245], ["C", 0.5, 0.3333, 0.245], ["C", 0.6667, 0.6667, 0.245], ["C", 0.8333, 0.0, 0.245], ["C", 0.6667, 0.1667, 0.245], ["C", 0.8333, 0.5, 0.245], ["C", 0.0, 0.8333, 0.245], ["C", 0.0, 0.3333, 0.245], ["H", 0.1667, 0.6667, 0.2695], ["H", 0.3333, 0.0, 0.2695], ["H", 0.1667, 0.1667, 0.2695], ["H", 0.3333, 0.5, 0.2695], ["H", 0.5, 0.8333, 0.2695], ["H", 0.5, 0.3333, 0.2695], ["H", 0.6667, 0.6667, 0.2695], ["H", 0.8333, 0.0, 0.2695], ["H", 0.6667, 0.1667, 0.2695], ["H", 0.8333, 0.5, 0.2695], ["H", 0.0, 0.8333, 0.2695], ["H", 0.0, 0.3333, 0.2695], ["O", 0.3506, 0.3349, 0.8475], ["Hf", 0.1992, 0.5452, 0.7004], ["O", 0.3273, 0.6001, 0.845], ["O", 0.9818, 0.5177, 0.9606], ["Hf", 0.7827, 0.8296, 0.6925], ["O", 0.8151, 0.3054, 0.7477], ["Hf", 0.9769, 0.6743, 0.6927], ["Hf", 0.5279, 0.7341, 0.8622], ["O", 0.7177, 0.8812, 0.778], ["O", 0.0807, 0.4825, 0.7714], ["O", 0.2984, 0.4598, 0.7255], ["Mg", 0.1609, 0.0044, 0.6914], ["O", 0.3016, 0.0593, 0.8295], ["O", 0.0728, 0.8891, 0.8584], ["O", 0.8401, 0.1541, 0.9603], ["O", 0.8229, 0.6845, 0.6643], ["Hf", 0.0371, 0.1679, 0.9319], ["Hf", 0.0611, 0.3125, 0.8538], ["Hf", 0.354, 0.3437, 0.6949], ["Hf", 0.3842, 0.4665, 0.8097], ["O", 0.6394, 0.6921, 0.7226], ["O", 0.7604, 0.8542, 0.8587], ["O", 0.5321, 0.8163, 0.9055], ["O", 0.0206, 0.3383, 0.7153], ["Hf", 0.8348, 0.5438, 0.9357], ["O", 0.0926, 0.6369, 0.7231], ["Hf", 0.1176, 0.8753, 0.814], ["Hf", 0.2278, 0.1248, 0.8643], ["O", 0.1263, 0.9795, 0.773], ["O", 0.1418, 0.8298, 0.6654], ["Hf", 0.5129, 0.727, 0.7542], ["O", 0.2862, 0.8243, 0.8148], ["O", 0.6548, 0.11, 0.7128], ["Hf", 0.9221, 0.5235, 0.759], ["Hf", 0.1239, 0.3204, 0.7599], ["O", 0.003, 0.465, 0.8407], ["O", 0.1758, 0.3422, 0.6665], ["O", 0.1631, 0.3236, 0.9623], ["O", 0.951, 0.1278, 0.7744], ["O", 0.818, 0.6674, 0.9655], ["O", 0.4761, 0.3256, 0.7269], ["O", 0.3602, 0.1701, 0.9618], ["O", 0.3608, 0.6236, 0.7855], ["O", 0.9702, 0.8397, 0.7149], ["Hf", 0.7482, 0.6163, 0.8072], ["O", 0.5055, 0.508, 0.9634], ["O", 0.5785, 0.2096, 0.8436], ["O", 0.5745, 0.5928, 0.8363], ["O", 0.0215, 0.6638, 0.7994], ["O", 0.4899, 0.4915, 0.6651], ["Hf", 0.7426, 0.0896, 0.7551], ["O", 0.6239, 0.1314, 0.9084], ["O", 0.1016, 0.3134, 0.8971], ["O", 0.6452, 0.8221, 0.9616], ["O", 0.4732, 0.9777, 0.6647], ["Mg", 0.0057, 0.1719, 0.6915], ["O", 0.6792, 0.3276, 0.666], ["O", 0.8509, 0.1865, 0.6659], ["Hf", 0.7785, 0.3307, 0.8291], ["O", 0.1098, 0.0582, 0.9046], ["Hf", 0.5512, 0.4229, 0.8715], ["O", 0.1611, 0.3804, 0.8106], ["O", 0.6564, 0.8428, 0.6627], ["O", 0.3052, 0.6479, 0.6632], ["O", 0.9865, 0.0012, 0.6656], ["O", 0.758, 0.4352, 0.7913], ["Hf", 0.9161, 0.9004, 0.7597], ["O", 0.8905, 0.7042, 0.9066], ["O", 0.5767, 0.9076, 0.8344], ["O", 0.0106, 0.0098, 0.963], ["O", 0.7093, 0.1317, 0.7995], ["O", 0.4063, 0.2224, 0.8935], ["Hf", 0.8045, 0.3078, 0.6983], ["O", 0.9953, 0.5082, 0.6672], ["O", 0.5663, 0.5542, 0.7794], ["O", 0.3807, 0.73, 0.7191], ["O", 0.8367, 0.6751, 0.762], ["O", 0.8973, 0.8431, 0.8083], ["O", 0.316, 0.1703, 0.6657], ["O", 0.5191, 0.0179, 0.9614], ["Hf", 0.6704, 0.0041, 0.9302], ["O", 0.8095, 0.5023, 0.7162], ["O", 0.1696, 0.1699, 0.7192], ["O", 0.3374, 0.6566, 0.9615], ["Hf", 0.5197, 0.2126, 0.9304], ["O", 0.6604, 0.4123, 0.9094], ["Mg", 0.6432, 0.5168, 0.7392], ["Hf", 0.8023, 0.0008, 0.8236], ["Hf", 0.178, 0.5998, 0.8117], ["O", 0.7421, 0.4961, 0.8466], ["O", 0.0384, 0.1121, 0.8446], ["Hf", 0.9234, 0.8837, 0.8882], ["O", 0.294, 0.3009, 0.7767], ["O", 0.308, 0.0017, 0.72], ["O", 0.4584, 0.1181, 0.778], ["O", 0.5314, 0.9261, 0.754], ["O", 0.5118, 0.5671, 0.8952], ["O", 0.846, 0.0089, 0.9114], ["O", 0.8406, 0.9948, 0.7229], ["Hf", 0.4802, 0.0325, 0.8162], ["Hf", 0.4875, 0.6473, 0.9366], ["O", 0.8466, 0.1875, 0.848], ["Hf", 0.4491, 0.9421, 0.7093], ["Hf", 0.3265, 0.149, 0.7535], ["O", 0.6758, 0.347, 0.9632]]}, "structure_after_r2scan": {"lattice_angstrom": [[9.228, 5.328, 0.0], [-9.228, 5.328, 0.0], [0.0, 0.0, 43.683]], "sites_fractional": [["Si", 0.9995, 0.5013, 0.6277], ["Si", 0.1636, 0.8335, 0.627], ["Si", 0.9971, 0.0007, 0.6272], ["Si", 0.1701, 0.3369, 0.6281], ["Si", 0.3294, 0.6644, 0.6266], ["Si", 0.3317, 0.167, 0.6277], ["Si", 0.4992, 0.4996, 0.6277], ["Si", 0.6618, 0.8349, 0.6259], ["Si", 0.4955, 0.9961, 0.628], ["Si", 0.6671, 0.3305, 0.6291], ["Si", 0.8292, 0.6685, 0.6262], ["Si", 0.8349, 0.1689, 0.6282], ["C", 0.1638, 0.6674, 0.6128], ["C", 0.3309, 0.0003, 0.6135], ["C", 0.1649, 0.1675, 0.6135], ["C", 0.3338, 0.5001, 0.6126], ["C", 0.4954, 0.8317, 0.6124], ["C", 0.5007, 0.3325, 0.614], ["C", 0.6636, 0.6672, 0.6128], ["C", 0.8321, 0.0017, 0.613], ["C", 0.6654, 0.1641, 0.614], ["C", 0.8319, 0.5007, 0.6139], ["C", 0.9977, 0.8344, 0.6127], ["C", 0.0018, 0.3361, 0.6138], ["Si", 0.1658, 0.6667, 0.5697], ["Si", 0.3329, 0.0001, 0.57], ["Si", 0.1662, 0.1669, 0.57], ["Si", 0.3334, 0.4997, 0.5697], ["Si", 0.499, 0.833, 0.5696], ["Si", 0.5003, 0.3329, 0.5703], ["Si", 0.6657, 0.6664, 0.5696], ["Si", 0.8333, 0.0007, 0.5698], ["Si", 0.6663, 0.1659, 0.5704], ["Si", 0.833, 0.4999, 0.5701], ["Si", 0.9997, 0.8337, 0.5696], ["Si", 0.0006, 0.334, 0.5701], ["C", 0.1667, 0.5, 0.5554], ["C", 0.3333, 0.8333, 0.5554], ["C", 0.1667, 1.0, 0.5554], ["C", 0.3333, 0.3333, 0.5554], ["C", 0.5, 0.6667, 0.5554], ["C", 0.5, 0.1667, 0.5554], ["C", 0.6667, 0.5, 0.5554], ["C", 0.8333, 0.8333, 0.5554], ["C", 0.6667, 1.0, 0.5554], ["C", 0.8333, 0.3333, 0.5554], ["C", 0.0, 0.6667, 0.5554], ["C", 0.0, 0.1667, 0.5554], ["Si", 0.1667, 0.5, 0.5121], ["Si", 0.3333, 0.8333, 0.5121], ["Si", 0.1667, 1.0, 0.5121], ["Si", 0.3333, 0.3333, 0.5121], ["Si", 0.5, 0.6667, 0.5121], ["Si", 0.5, 0.1667, 0.5121], ["Si", 0.6667, 0.5, 0.5121], ["Si", 0.8333, 0.8333, 0.5121], ["Si", 0.6667, 1.0, 0.5121], ["Si", 0.8333, 0.3333, 0.5121], ["Si", 0.0, 0.6667, 0.5121], ["Si", 0.0, 0.1667, 0.5121], ["C", 0.1667, 0.6667, 0.4976], ["C", 0.3333, 0.0, 0.4976], ["C", 0.1667, 0.1667, 0.4976], ["C", 0.3333, 0.5, 0.4976], ["C", 0.5, 0.8333, 0.4976], ["C", 0.5, 0.3333, 0.4976], ["C", 0.6667, 0.6667, 0.4976], ["C", 0.8333, 0.0, 0.4976], ["C", 0.6667, 0.1667, 0.4976], ["C", 0.8333, 0.5, 0.4976], ["C", 0.0, 0.8333, 0.4976], ["C", 0.0, 0.3333, 0.4976], ["Si", 0.1667, 0.6667, 0.4544], ["Si", 0.3333, 0.0, 0.4544], ["Si", 0.1667, 0.1667, 0.4544], ["Si", 0.3333, 0.5, 0.4544], ["Si", 0.5, 0.8333, 0.4544], ["Si", 0.5, 0.3333, 0.4544], ["Si", 0.6667, 0.6667, 0.4544], ["Si", 0.8333, 0.0, 0.4544], ["Si", 0.6667, 0.1667, 0.4544], ["Si", 0.8333, 0.5, 0.4544], ["Si", 0.0, 0.8333, 0.4544], ["Si", 0.0, 0.3333, 0.4544], ["C", 1.0, 0.5, 0.4401], ["C", 0.1667, 0.8333, 0.4401], ["C", 0.0, 0.0, 0.4401], ["C", 0.1667, 0.3333, 0.4401], ["C", 0.3333, 0.6667, 0.4401], ["C", 0.3333, 0.1667, 0.4401], ["C", 0.5, 0.5, 0.4401], ["C", 0.6667, 0.8333, 0.4401], ["C", 0.5, 1.0, 0.4401], ["C", 0.6667, 0.3333, 0.4401], ["C", 0.8333, 0.6667, 0.4401], ["C", 0.8333, 0.1667, 0.4401], ["Si", 1.0, 0.5, 0.3968], ["Si", 0.1667, 0.8333, 0.3968], ["Si", 0.0, 0.0, 0.3968], ["Si", 0.1667, 0.3333, 0.3968], ["Si", 0.3333, 0.6667, 0.3968], ["Si", 0.3333, 0.1667, 0.3968], ["Si", 0.5, 0.5, 0.3968], ["Si", 0.6667, 0.8333, 0.3968], ["Si", 0.5, 1.0, 0.3968], ["Si", 0.6667, 0.3333, 0.3968], ["Si", 0.8333, 0.6667, 0.3968], ["Si", 0.8333, 0.1667, 0.3968], ["C", 0.1667, 0.6667, 0.3823], ["C", 0.3333, 0.0, 0.3823], ["C", 0.1667, 0.1667, 0.3823], ["C", 0.3333, 0.5, 0.3823], ["C", 0.5, 0.8333, 0.3823], ["C", 0.5, 0.3333, 0.3823], ["C", 0.6667, 0.6667, 0.3823], ["C", 0.8333, 0.0, 0.3823], ["C", 0.6667, 0.1667, 0.3823], ["C", 0.8333, 0.5, 0.3823], ["C", 0.0, 0.8333, 0.3823], ["C", 0.0, 0.3333, 0.3823], ["H", 0.1667, 0.6667, 0.3578], ["H", 0.3333, 0.0, 0.3578], ["H", 0.1667, 0.1667, 0.3578], ["H", 0.3333, 0.5, 0.3578], ["H", 0.5, 0.8333, 0.3578], ["H", 0.5, 0.3333, 0.3578], ["H", 0.6667, 0.6667, 0.3578], ["H", 0.8333, 0.0, 0.3578], ["H", 0.6667, 0.1667, 0.3578], ["H", 0.8333, 0.5, 0.3578], ["H", 0.0, 0.8333, 0.3578], ["H", 0.0, 0.3333, 0.3578], ["Si", 0.9969, 0.4997, 0.9979], ["Si", 0.168, 0.8329, 0.0072], ["Si", 0.0048, 0.0021, 0.9993], ["Si", 0.1685, 0.3316, 0.9989], ["Si", 0.3357, 0.6636, 0.9987], ["Si", 0.338, 0.1685, 0.9982], ["Si", 0.5013, 0.4979, 0.0006], ["Si", 0.6659, 0.83, 0.9998], ["Si", 0.5055, 0.0012, 0.9985], ["Si", 0.6699, 0.3344, 0.001], ["Si", 0.8298, 0.6642, 0.0019], ["Si", 0.8372, 0.1648, 0.9981], ["C", 0.1678, 0.6645, 0.0128], ["C", 0.3366, 1.0, 0.0133], ["C", 0.1711, 0.1668, 0.0142], ["C", 0.3337, 0.4984, 0.0142], ["C", 0.5, 0.8328, 0.0136], ["C", 0.502, 0.3324, 0.0146], ["C", 0.6657, 0.6664, 0.0153], ["C", 0.8342, 0.9975, 0.0135], ["C", 0.6704, 0.1664, 0.0137], ["C", 0.835, 0.5004, 0.0153], ["C", 0.0005, 0.8326, 0.0144], ["C", 0.001, 0.3343, 0.0127], ["Si", 0.1667, 0.6654, 0.0578], ["Si", 0.3344, 0.0007, 0.0579], ["Si", 0.1679, 0.1674, 0.0571], ["Si", 0.3334, 0.4995, 0.0572], ["Si", 0.5003, 0.8333, 0.057], ["Si", 0.4998, 0.3333, 0.0575], ["Si", 0.6659, 0.6664, 0.0579], ["Si", 0.8333, 0.9999, 0.057], ["Si", 0.6679, 0.1664, 0.0571], ["Si", 0.8332, 0.4992, 0.0578], ["Si", 0.9997, 0.8335, 0.0584], ["Si", 0.9994, 0.3331, 0.0566], ["C", 0.1667, 0.5, 0.0719], ["C", 0.3333, 0.8333, 0.0719], ["C", 0.1667, 1.0, 0.0719], ["C", 0.3333, 0.3333, 0.0719], ["C", 0.5, 0.6667, 0.0719], ["C", 0.5, 0.1667, 0.0719], ["C", 0.6667, 0.5, 0.0719], ["C", 0.8333, 0.8333, 0.0719], ["C", 0.6667, 1.0, 0.0719], ["C", 0.8333, 0.3333, 0.0719], ["C", 0.0, 0.6667, 0.0719], ["C", 0.0, 0.1667, 0.0719], ["Si", 0.1667, 0.5, 0.1153], ["Si", 0.3333, 0.8333, 0.1153], ["Si", 0.1667, 1.0, 0.1153], ["Si", 0.3333, 0.3333, 0.1153], ["Si", 0.5, 0.6667, 0.1153], ["Si", 0.5, 0.1667, 0.1153], ["Si", 0.6667, 0.5, 0.1153], ["Si", 0.8333, 0.8333, 0.1153], ["Si", 0.6667, 1.0, 0.1153], ["Si", 0.8333, 0.3333, 0.1153], ["Si", 0.0, 0.6667, 0.1153], ["Si", 0.0, 0.1667, 0.1153], ["C", 0.1667, 0.6667, 0.1297], ["C", 0.3333, 0.0, 0.1297], ["C", 0.1667, 0.1667, 0.1297], ["C", 0.3333, 0.5, 0.1297], ["C", 0.5, 0.8333, 0.1297], ["C", 0.5, 0.3333, 0.1297], ["C", 0.6667, 0.6667, 0.1297], ["C", 0.8333, 0.0, 0.1297], ["C", 0.6667, 0.1667, 0.1297], ["C", 0.8333, 0.5, 0.1297], ["C", 0.0, 0.8333, 0.1297], ["C", 0.0, 0.3333, 0.1297], ["Si", 0.1667, 0.6667, 0.1729], ["Si", 0.3333, 0.0, 0.1729], ["Si", 0.1667, 0.1667, 0.1729], ["Si", 0.3333, 0.5, 0.1729], ["Si", 0.5, 0.8333, 0.1729], ["Si", 0.5, 0.3333, 0.1729], ["Si", 0.6667, 0.6667, 0.1729], ["Si", 0.8333, 0.0, 0.1729], ["Si", 0.6667, 0.1667, 0.1729], ["Si", 0.8333, 0.5, 0.1729], ["Si", 0.0, 0.8333, 0.1729], ["Si", 0.0, 0.3333, 0.1729], ["C", 1.0, 0.5, 0.1872], ["C", 0.1667, 0.8333, 0.1872], ["C", 0.0, 0.0, 0.1872], ["C", 0.1667, 0.3333, 0.1872], ["C", 0.3333, 0.6667, 0.1872], ["C", 0.3333, 0.1667, 0.1872], ["C", 0.5, 0.5, 0.1872], ["C", 0.6667, 0.8333, 0.1872], ["C", 0.5, 1.0, 0.1872], ["C", 0.6667, 0.3333, 0.1872], ["C", 0.8333, 0.6667, 0.1872], ["C", 0.8333, 0.1667, 0.1872], ["Si", 1.0, 0.5, 0.2306], ["Si", 0.1667, 0.8333, 0.2306], ["Si", 0.0, 0.0, 0.2306], ["Si", 0.1667, 0.3333, 0.2306], ["Si", 0.3333, 0.6667, 0.2306], ["Si", 0.3333, 0.1667, 0.2306], ["Si", 0.5, 0.5, 0.2306], ["Si", 0.6667, 0.8333, 0.2306], ["Si", 0.5, 1.0, 0.2306], ["Si", 0.6667, 0.3333, 0.2306], ["Si", 0.8333, 0.6667, 0.2306], ["Si", 0.8333, 0.1667, 0.2306], ["C", 0.1667, 0.6667, 0.245], ["C", 0.3333, 0.0, 0.245], ["C", 0.1667, 0.1667, 0.245], ["C", 0.3333, 0.5, 0.245], ["C", 0.5, 0.8333, 0.245], ["C", 0.5, 0.3333, 0.245], ["C", 0.6667, 0.6667, 0.245], ["C", 0.8333, 0.0, 0.245], ["C", 0.6667, 0.1667, 0.245], ["C", 0.8333, 0.5, 0.245], ["C", 0.0, 0.8333, 0.245], ["C", 0.0, 0.3333, 0.245], ["H", 0.1667, 0.6667, 0.2695], ["H", 0.3333, 0.0, 0.2695], ["H", 0.1667, 0.1667, 0.2695], ["H", 0.3333, 0.5, 0.2695], ["H", 0.5, 0.8333, 0.2695], ["H", 0.5, 0.3333, 0.2695], ["H", 0.6667, 0.6667, 0.2695], ["H", 0.8333, 0.0, 0.2695], ["H", 0.6667, 0.1667, 0.2695], ["H", 0.8333, 0.5, 0.2695], ["H", 0.0, 0.8333, 0.2695], ["H", 0.0, 0.3333, 0.2695], ["O", 0.3627, 0.3276, 0.8471], ["Hf", 0.2086, 0.5419, 0.7002], ["O", 0.3413, 0.5954, 0.8446], ["O", 0.9867, 0.5157, 0.9609], ["Hf", 0.7924, 0.8287, 0.6921], ["O", 0.8271, 0.3021, 0.7475], ["Hf", 0.986, 0.6717, 0.6923], ["Hf", 0.5411, 0.728, 0.8621], ["O", 0.7309, 0.8778, 0.7777], ["O", 0.0976, 0.4819, 0.7707], ["O", 0.3083, 0.456, 0.7253], ["Mg", 0.1688, 0.0013, 0.6913], ["O", 0.3151, 0.0508, 0.8304], ["O", 0.0828, 0.8835, 0.8584], ["O", 0.8421, 0.1502, 0.9603], ["O", 0.829, 0.6818, 0.6645], ["Hf", 0.0452, 0.163, 0.9316], ["Hf", 0.077, 0.3079, 0.8529], ["Hf", 0.3631, 0.3402, 0.6945], ["Hf", 0.3996, 0.462, 0.8093], ["O", 0.6534, 0.6903, 0.7229], ["O", 0.7736, 0.8481, 0.8585], ["O", 0.5392, 0.8114, 0.9051], ["O", 0.0297, 0.3368, 0.7147], ["Hf", 0.84, 0.5394, 0.9359], ["O", 0.104, 0.6361, 0.7225], ["Hf", 0.1309, 0.8713, 0.8138], ["Hf", 0.2402, 0.1187, 0.8646], ["O", 0.1399, 0.9751, 0.7729], ["O", 0.1461, 0.8283, 0.6649], ["Hf", 0.5258, 0.7248, 0.7538], ["O", 0.2999, 0.8198, 0.8138], ["O", 0.6635, 0.1073, 0.7126], ["Hf", 0.9359, 0.519, 0.7587], ["Hf", 0.1379, 0.3164, 0.7597], ["O", 0.0183, 0.4597, 0.8403], ["O", 0.1826, 0.3415, 0.6664], ["O", 0.1649, 0.3207, 0.9621], ["O", 0.9649, 0.1246, 0.7739], ["O", 0.8192, 0.6629, 0.9651], ["O", 0.4865, 0.3219, 0.7262], ["O", 0.3633, 0.1681, 0.9617], ["O", 0.3767, 0.6184, 0.7853], ["O", 0.9802, 0.8377, 0.7147], ["Hf", 0.7642, 0.6106, 0.8074], ["O", 0.5071, 0.5057, 0.9634], ["O", 0.5918, 0.2026, 0.8435], ["O", 0.5879, 0.5868, 0.8366], ["O", 0.0343, 0.6596, 0.7997], ["O", 0.4941, 0.4906, 0.665], ["Hf", 0.7551, 0.087, 0.7547], ["O", 0.6325, 0.1274, 0.9085], ["O", 0.1155, 0.3079, 0.8965], ["O", 0.6458, 0.8173, 0.9615], ["O", 0.4775, 0.9767, 0.6647], ["Mg", 0.0138, 0.1702, 0.6912], ["O", 0.6838, 0.3255, 0.666], ["O", 0.8565, 0.1845, 0.6656], ["Hf", 0.7914, 0.3237, 0.8292], ["O", 0.1194, 0.0527, 0.905], ["Hf", 0.5625, 0.417, 0.8716], ["O", 0.1758, 0.376, 0.8098], ["O", 0.6622, 0.8406, 0.6632], ["O", 0.3092, 0.6491, 0.6632], ["O", 0.9914, 0.9989, 0.6655], ["O", 0.7752, 0.4302, 0.7916], ["Hf", 0.9292, 0.896, 0.7593], ["O", 0.8988, 0.6988, 0.9065], ["O", 0.5895, 0.901, 0.8339], ["O", 0.0149, 0.0056, 0.9629], ["O", 0.7221, 0.127, 0.7994], ["O", 0.4161, 0.2152, 0.8937], ["Hf", 0.8112, 0.3048, 0.6976], ["O", 0.9989, 0.506, 0.6666], ["O", 0.5824, 0.5464, 0.7798], ["O", 0.3936, 0.7267, 0.7189], ["O", 0.8511, 0.6703, 0.762], ["O", 0.9097, 0.8387, 0.8079], ["O", 0.3203, 0.1675, 0.6654], ["O", 0.5216, 0.0162, 0.9611], ["Hf", 0.6773, 0.9986, 0.9301], ["O", 0.821, 0.4998, 0.7163], ["O", 0.1787, 0.1672, 0.7193], ["O", 0.3395, 0.6552, 0.9613], ["Hf", 0.5268, 0.2064, 0.9311], ["O", 0.6678, 0.4058, 0.9096], ["Mg", 0.656, 0.5138, 0.7389], ["Hf", 0.814, 0.9945, 0.8233], ["Hf", 0.1919, 0.5959, 0.8112], ["O", 0.7539, 0.4885, 0.8469], ["O", 0.0538, 0.1078, 0.8442], ["Hf", 0.9354, 0.8793, 0.8881], ["O", 0.3081, 0.2967, 0.7762], ["O", 0.3188, 0.9986, 0.7195], ["O", 0.4705, 0.1146, 0.7779], ["O", 0.5441, 0.9229, 0.7537], ["O", 0.5222, 0.562, 0.8954], ["O", 0.8539, 0.0058, 0.9111], ["O", 0.8513, 0.9939, 0.7225], ["Hf", 0.4933, 0.0268, 0.8159], ["Hf", 0.488, 0.6424, 0.9364], ["O", 0.8621, 0.1822, 0.8473], ["Hf", 0.4596, 0.9388, 0.709], ["Hf", 0.3394, 0.1449, 0.7532], ["O", 0.6802, 0.3447, 0.9635]]}, "definitions": "The barrier for holes is the channel's valence edge less the insulator's, and that for electrons is the insulator's conduction edge less the channel's. By our own rule, the glass's valence edge passes over one filled level for every 20 anions, which in oxides usually puts it 0.2 to 0.7 eV under the highest, and with nitrogen can put it further. Its conduction edge passes over up to as many empty levels that are spread over fewer than ten atoms.", "run_times": ["r²SCAN and HSE06 on the channel's crystal (8 atoms): 8 s on 16 vCPUs (Intel Xeon).", "melt, quench and vibrations of the glass with PET-MAD, 6 runs (104 atoms): 1,799 to 2,653 s each on 4 vCPUs (AMD EPYC).", "r²SCAN relaxation of the glass in the DFT code, 6 runs (104 atoms): 200 to 712 s each on 16 vCPUs (AMD EPYC).", "levels of the glass in the DFT code, once with HSE06 and twice with dielectric-dependent PBE0, 6 runs (104 atoms): 451 to 629 s each on 16 vCPUs (AMD EPYC).", "melt and quench of the insulator on the channel with PET-MAD, 10 runs (273 atoms): 1,265 to 5,792 s each on 16 vCPUs (AMD EPYC).", "r²SCAN relaxation of the stack in the DFT code, 10 runs (369 atoms): 185 to 713 s each on 16 vCPUs (AMD EPYC, Intel Xeon)."]}